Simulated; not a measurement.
{"formula": "C10H11NO2", "space_group": "P-1", "property": "band gap under pressure", "method": {"name": "r²SCAN+rVV10, from cells of slightly less and more volume with the shape and atoms relaxed, at 0 K", "program": "dft", "known_error": "In our tests of r²SCAN on nine mostly stiff crystals without moments, the gap's dE/d ln V was on average 1.0 eV from the measured one and its dE/dP 7 meV per GPa, though a soft crystal's error per GPa can be many times that."}, "notes": ["Its molecules, chains or layers are only weakly bound to one another, so the modulus, and any slope per GPa, is rough.", "The remaining notes are on the crystal's structure and ground state.", "In a crystal of molecules, the gap in r²SCAN+rVV10 was typically 35 to 45% narrower than by G₀W₀ in our tests."], "structure": {"cell": {"a": 5.381, "b": 7.061, "c": 11.262, "alpha": 102.42, "beta": 94.33, "gamma": 99.35}, "sites": [["C", "2i", 0.0133, 0.3134, 0.0738], ["C", "2i", 0.2368, 0.8263, 0.9611], ["C", "2i", 0.2631, 0.5447, 0.2579], ["C", "2i", 0.2671, 0.6003, 0.3849], ["C", "2i", 0.2949, 0.1107, 0.3268], ["C", "2i", 0.3098, 0.2115, 0.5969], ["C", "2i", 0.3168, 0.2617, 0.7234], ["C", "2i", 0.4735, 0.7696, 0.5926], ["C", "2i", 0.4733, 0.6169, 0.2035], ["C", "2i", 0.4794, 0.7204, 0.4579], ["H", "2i", 0.0951, 0.6153, 0.7564], ["H", "2i", 0.1049, 0.5465, 0.4278], ["H", "2i", 0.1231, 0.1667, 0.3502], ["H", "2i", 0.1423, 0.12, 0.5415], ["H", "2i", 0.1571, 0.209, 0.7683], ["H", "2i", 0.2225, 0.963, 0.9321], ["H", "2i", 0.28, 0.8615, 0.0601], ["H", "2i", 0.2704, 0.959, 0.3383], ["H", "2i", 0.3204, 0.1099, 0.2318], ["H", "2i", 0.3909, 0.7644, 0.9191], ["H", "2i", 0.4742, 0.5779, 0.1056], ["O", "2i", 0.1737, 0.3255, 0.0027], ["O", "2i", 0.2799, 0.715, 0.6364], ["N", "2i", 0.0469, 0.4184, 0.1927]], "relaxed_in": "r²SCAN+rVV10", "starting_structure": "a measured one from the Crystallography Open Database"}, "values": {"gap_slope_with_pressure_meV_per_GPa": -135, "gap_slope_with_log_volume_eV": 1.91, "least_direct_gap_slope_with_log_volume_eV": 1.98, "hydrostatic_bulk_modulus_GPa": 14.2}, "ground_state": {"method": "r²SCAN+rVV10", "program": "dft", "energy_above_hull_meV_per_atom": 146, "band_gap_eV": 2.67, "magnetic_order": "none"}, "notes_on_the_results": {"notes": ["With 2% less and more volume (steps of 0.02 in ln V), and the shape and atoms relaxed, the pressure changes by +0.31 and −0.26 GPa, which is a bulk modulus of 14.2 GPa. Each 1% of volume changes a by 0.39%, b by 0.42% and c by 0.28%, and the angles too.", "The r²SCAN+rVV10 gap changes by −39 meV when squeezed and by +37 meV when stretched, so dE/d ln V is 1.91 eV and dE/dP is −134.8 meV per GPa.", "The least direct gap changes by −41 meV when squeezed and by +38 meV when stretched, so its dE/d ln V is 1.98 eV and its dE/dP is −139.6 meV per GPa.", "The remaining notes are on the crystal's structure and ground state.", "Its volume ends 6% smaller than in the measured structure from which it began. The calculation leaves out thermal and zero-point expansion."]}, "run_times": {"this_property": ["r²SCAN+rVV10 relaxation in a fixed cell, 11 runs (48 atoms, 120 k-points): from 19 s (4 steps) to 2.2 min (10 steps) on 16 vCPUs, summing to 14 min.", "r²SCAN+rVV10 single point with band energies, 3 runs (48 atoms, 24 k-points, bands at 75 k-points): 8 to 21 s each on 16 vCPUs, summing to 43 s.", "Together these used 4.0 vCPU-hours."]}}